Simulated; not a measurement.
{"formula": "MnZn7", "space_group": "Fm-3m", "property": "relaxed structure and formation energy", "method": {"name": "r²SCAN", "program": "dft", "known_error": "On magnetic metals in our tests, it missed measured formation enthalpies by 0.08 eV per atom and volumes by 2% on average. Its competing phases and elements may have used any of our builds. Put on one zero, their energies agreed within 0.13 meV per atom in nine of ten, but about one magnetic run in fifty ended in another state."}, "notes": ["A learned potential took the relaxation's first steps, and DFT finished it. No distortion of lower symmetry was looked for, except any that an order of spins or orbitals brings, so the crystal may be unstable against one.", "The hull is built from a list of measured and predicted phases of these elements, in the same method. Most of those were relaxed by a learned potential and then loosely by DFT, which in a few left the potential's cell as it was.", "In our tests the cohesive energies of 22 transition metals missed by 0.4 eV per atom on average, and a compound carries its elements' errors in proportion.", "The states at the Fermi level are averaged over about 0.1 eV.", "A label such as Zn1 counts that element's sites, in the structure's order.", "The formation energy is relative to antiferromagnetic δ-Mn (lower in r²SCAN than its usual form) and hcp Zn.", "Our list of phases has no other structure of this formula, so none was compared.", "A non-collinear magnetic order, of which none was calculated, may be lower.", "r²SCAN can give a metal moments that are too large, or that the real one lacks, and can choose the wrong order."], "caution": "Some of these results are doubtful; see the notes after them.", "structure": {"cell": {"a": 7.64}, "sites": [["Mn", "4a", 0, 0, 0], ["Zn", "4b", 0.5, 0.5, 0.5], ["Zn", "24d", 0, 0.25, 0.25]], "relaxed_in": "r²SCAN", "before_relaxation": {"source": "a calculated one from the Alexandria database", "space_group": "Fm-3m", "cell": {"a": 7.715}, "sites": [["Mn", "4a", 0, 0, 0], ["Zn", "4b", 0.5, 0.5, 0.5], ["Zn", "24d", 0, 0.25, 0.25]]}}, "values": {"formation_energy_eV_per_atom": -0.038, "energy_above_hull_meV_per_atom": 12, "cohesive_energy_eV_per_atom": 1.73, "band_gap_eV": 0.0, "states_at_fermi_level_per_eV_per_atom": 0.28, "unenhanced_sommerfeld_coefficient_mJ_per_K2_per_mol_of_atoms": 0.65, "density_g_per_cm3": 7.64, "volume_Å3_per_atom": 13.93, "magnetic_order": "antiferromagnetic", "kind_of_order_is_decided_in_this_method": true, "net_moment_μB_per_formula_unit": 0.0, "dimensions_of_bonding": 3, "is_polar": false, "nearest_neighbours_Å": {"Mn–Zn": 2.7, "Zn–Zn": 2.7}, "neighbours": {"Mn": "12 Zn at 2.70 Å [cuboctahedron]", "Zn1": "12 Zn at 2.70 Å [cuboctahedron]", "Zn2": "2 Mn at 2.70 Å and 10 Zn at 2.70 Å [cuboctahedron]"}, "lowest_mixture_of_other_formulas": [{"formula": "MnZn3", "space_group": "Pm-3m", "share_of_atoms": 0.5, "formation_energy_eV_per_atom": -0.101, "structure_is_from": "the Materials Project"}, {"formula": "Zn", "share_of_atoms": 0.5}], "energy_above_that_mixture_meV_per_atom": 12}, "notes_on_the_results": {"notes": ["The relaxed crystal is itself among the listed phases, one built by analogy with a form of TcZn₇.", "In its magnetic order, a distortion strains the crystal by up to 0.9%, which is averaged out in the structure that is given.", "Its electrons could fill whole bands, but these overlap the next by at least 1.54 eV."]}, "run_times": {"relaxation_and_ground_state": ["The learned potential PET-OMat, first guess at the structure, which DFT may not use (8 atoms): 9 s on 4 vCPUs (AMD EPYC).", "r²SCAN single point, 7 runs (spin-polarised): from 8 s (8 atoms, 7×7×7 k-mesh, light settings) to 28 s (16 atoms, 216 k-points, light settings) on 4 vCPUs (Intel Xeon), summing to 1.7 min.", "r²SCAN single point, 4 runs (spin-polarised): from 8 s (16 atoms, 256 k-points, light settings) to 23 s (32 atoms, 128 k-points, light settings) on 16 vCPUs (AMD EPYC), summing to 53 s.", "r²SCAN relaxation (8 atoms, 7×7×7 k-mesh, spin-polarised, 5 steps): 19 s on 4 vCPUs (Intel Xeon).", "r²SCAN relaxation (16 atoms, 196 k-points, spin-polarised, 5 steps): 12 s on 16 vCPUs (AMD EPYC).", "r²SCAN single point with band energies (16 atoms, 500 k-points, bands at 98 k-points, spin-polarised): 19 s on 16 vCPUs (AMD EPYC).", "Together these used 31 vCPU-minutes."]}}